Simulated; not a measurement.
{"molecule": "Cu(acac)2", "what": "The cross section and rate for the ionisation of bis(acetylacetonato)copper by electrons, with its polarisability, in the gas", "formula": "C10H14CuO4", "ligands": {"acac": "acetylacetonato"}, "about": "Each species is calculated as one molecule in vacuum, in its lowest form found. Molecules are chosen to fill series, and some have never been made.", "series": ["The ions of M(acac)2, in the gas", "The ions of Cu(acac)X, in the gas", "The ions of CuX2, in the gas", "The ions of CuH₂₋ₙ(acac)ₙ, in the gas", "The ions of Cu(NH2)₂₋ₙ(acac)ₙ, in the gas"], "method": {"structure": "The lowest form found of the neutral, a doublet, from starts that the learned potential OrbMol-v2 proposed. It was relaxed in ωB97X-D3(BJ), in PySCF.", "cross_section": "The binary-encounter-Bethe (BEB) model of Kim and Rudd (Phys. Rev. A 50, 3954), a formula with no fitted constant, on the binding and kinetic energies of Hartree–Fock orbitals from PySCF 2.15.1. Those are in def2-TZVP. The level with the largest share (68%) of the orbital that ωB97X-D3(BJ)'s ion lacks is moved to ωB97M-V's vertical ionisation energy, as is any that lies above that, and the others keep Hartree–Fock's energies, which are often too deep. The rates depend strongly on those levels, so they're rougher than the peak. It's the total over all the ions that a collision gives, but leaves out excitation followed by autoionisation. Orbitals of like energies are listed together. Atoms beyond Ne have that basis uncontracted, and SBKJC core potentials, after Huo and Kim (Chem. Phys. Lett. 319, 576). Ionisation from those cores is left out.", "on_G₀W₀'s_levels": "The same sum, on ωB97X-D3(BJ)'s orbitals in that basis, with their binding energies from PySCF's G₀W₀ (density-fitted, by analytic continuation), and with no level moved. Each estimates a band of the photoelectron spectrum, without spin–orbit coupling, though beyond about 20 eV a real band often breaks up into satellites. Levels that DFT puts deeper than 40 eV only keep DFT's energies, and are marked so. A level's make-up is Löwdin's, in the free atoms' orbitals. Each spin has levels of its own, which only roughly stand for the ion's multiplets.", "dipole_and_polarisability": "ωB97M-V without its VV10 term, in PySCF, with all electrons in x2c-TZVPPall and diffuse functions. The polarisability is the electronic part alone, from the dipole in small static fields."}, "checks_against_measurements": ["On 1 measured peak cross section of a transition metal's compound, BEB on Hartree–Fock's levels is off by 0.30 Å² (2.0%), but that is too few to judge. BEB on G₀W₀'s levels is off by 9.7%.", "The rates, and the cross sections away from the peak, aren't checked.", "On 23 measured first photoelectron bands of transition metals' compounds (mostly closed shells), G₀W₀ is off by a mean of 0.25 eV (2.6%) and at most 0.7 eV, which passes the limit of 5% that was set beforehand. Their deeper levels aren't checked.", "On 16 measured polarisabilities (of hydrides, halides, three metallocenes and OsO4), ωB97M-V is off by a mean of 0.31 Å³ (3.6%), which passes the limit of 6% that was set beforehand, as do its trends. It had no case like this one, so this counts as unchecked."], "vertical_ionisation_energy_eV": {"ωB97M-V": 8.27, "PBE0-D3(BJ)": 7.84, "r²SCAN-D4": 7.52, "B2GP-PLYP-D3(BJ)": 8.35}, "Hartree–Fock_orbitals_[binding_eV,kinetic_eV,electrons]": [[8.9, 40.8, 2, "moved to the ionisation energy"], [9.1, 36.1, 2], [10.7, 80.8, 1], [11.4, 60.3, 3], [12.6, 57.0, 2], [12.8, 64.3, 2], [13.4, 49.7, 2], [13.4, 61.5, 2], [13.8, 53.2, 1], [13.9, 47.7, 1], [14.2, 38.4, 2], [14.4, 45.0, 1], [14.6, 33.7, 3], [14.8, 46.7, 2], [15.2, 29.7, 3], [15.2, 40.9, 1], [15.2, 58.7, 1], [15.3, 49.6, 1], [15.9, 29.7, 2], [15.9, 34.8, 1], [15.9, 41.5, 1], [15.9, 50.7, 1], [15.9, 56.0, 1], [16.3, 43.0, 3], [16.3, 57.6, 1], [16.6, 31.6, 2], [16.6, 209.6, 1], [16.9, 85.7, 1], [17.6, 86.2, 1], [17.6, 96.8, 1], [17.8, 233.8, 2], [17.9, 36.9, 2], [18.0, 51.3, 1], [18.1, 212.7, 1], [18.6, 48.5, 2], [19.1, 258.1, 2], [19.2, 198.2, 1], [19.3, 53.4, 2], [19.8, 224.5, 1], [20.8, 76.0, 1], [21.1, 89.9, 2], [21.7, 47.2, 3], [22.8, 183.0, 1], [25.9, 37.7, 4], [27.4, 40.7, 4], [28.7, 44.8, 4], [37.2, 70.4, 7], [37.6, 68.1, 1], [94.0, 138.1, 2], [96.4, 138.1, 2], [99.3, 139.7, 2], [143.9, 72.4, 1], [147.1, 72.9, 1], [306.4, 435.9, 20], [558.8, 794.4, 8]], "BEB_cross_section_Å²": {"10 eV": 0.446, "12 eV": 1.2, "15 eV": 2.95, "20 eV": 8.33, "30 eV": 17.5, "50 eV": 26.3, "70 eV": 29.0, "100 eV": 29.3, "200 eV": 24.6, "500 eV": 15.3, "1000 eV": 9.5}, "its_peak": {"eV": 86, "Å²": 29.4}, "BEB_rate_coefficient_for_Maxwellian_electrons_m³_per_s": {"kT = 2 eV": {"value": 6.8e-16, "with_the_methods'_highest_and_lowest_ionisation_energies": [6.6e-16, 8.9e-16]}, "kT = 3 eV": {"value": 4.9e-15, "with_the_methods'_highest_and_lowest_ionisation_energies": [4.9e-15, 5.7e-15]}, "kT = 5 eV": {"value": 3.2e-14, "with_the_methods'_highest_and_lowest_ionisation_energies": [3.2e-14, 3.4e-14]}, "kT = 10 eV": {"value": 1.8e-13, "with_the_methods'_highest_and_lowest_ionisation_energies": [1.8e-13, 1.8e-13]}}, "on_G₀W₀'s_levels": {"G₀W₀_levels_[binding_eV,kinetic_eV,electrons,make-up]": [[8.4, 52.4, 2, "56% C 2p, 38% O 2p"], [8.6, 116.7, 1, "65% O 2p"], [8.7, 40.4, 2, "62% C 2p, 32% O 2p"], [9.5, 62.8, 1, "70% O 2p, 26% C 2p"], [9.9, 62.6, 1, "66% O 2p, 29% C 2p"], [10.2, 84.8, 1, "49% O 2p, 30% C 2p"], [10.5, 113.0, 1, "56% O 2p, 22% Cu 3d"], [10.7, 59.9, 1, "75% O 2p"], [10.8, 99.8, 1, "61% O 2p"], [10.9, 60.3, 1, "73% O 2p"], [11.0, 163.8, 1, "47% Cu 3d, 31% O 2p"], [11.3, 235.8, 1, "83% Cu 3d"], [11.4, 181.7, 1, "59% Cu 3d, 24% C 2p"], [11.5, 130.0, 1, "41% O 2p, 31% Cu 3d"], [12.0, 138.2, 1, "39% Cu 3d, 32% C 2p"], [12.1, 50.4, 2, "59% O 2p, 29% C 2p"], [12.1, 237.7, 1, "82% Cu 3d"], [12.3, 117.8, 1, "39% C 2p, 23% Cu 3d"], [12.6, 195.4, 1, "69% Cu 3d"], [12.8, 144.2, 1, "49% Cu 3d, 22% O 2p"], [13.0, 38.5, 2, "43% C 2p, 33% O 2p"], [13.1, 109.5, 1, "35% Cu 3d, 28% C 2p"], [13.2, 180.4, 2, "63% Cu 3d"], [13.3, 155.5, 1, "54% Cu 3d, 21% C 2p"], [13.5, 35.6, 2, "58% C 2p, 30% H 1s"], [13.5, 50.4, 2, "42% C 2p, 34% O 2p"], [13.6, 39.2, 1, "55% C 2p, 30% H 1s"], [13.7, 80.1, 1, "34% C 2p, 29% O 2p"], [14.2, 34.1, 1, "56% C 2p, 34% H 1s"], [14.2, 45.5, 1, "54% C 2p, 30% H 1s"], [14.2, 50.4, 1, "50% C 2p, 35% O 2p"], [14.3, 30.0, 2, "56% C 2p, 36% H 1s"], [14.3, 65.8, 2, "51% C 2p"], [14.3, 79.4, 1, "42% C 2p, 22% H 1s"], [14.7, 41.8, 3, "53% C 2p, 27% O 2p"], [14.8, 30.2, 2, "58% C 2p, 24% H 1s"], [14.8, 47.2, 1, "50% C 2p, 21% O 2p"], [15.1, 37.7, 1, "58% C 2p, 21% O 2p"], [15.2, 31.6, 2, "60% C 2p, 22% O 2p"], [15.2, 42.5, 1, "56% C 2p, 22% O 2p"], [16.0, 35.9, 2, "56% C 2p"], [16.1, 59.5, 1, "38% C 2p, 38% O 2p"], [16.2, 45.7, 2, "50% C 2p, 20% O 2p"], [16.5, 49.1, 2, "47% O 2p, 38% C 2p"], [16.7, 109.8, 1, "33% Cu 3d, 31% C 2p"], [17.1, 53.7, 2, "36% O 2p, 22% C 2p"], [18.2, 56.5, 2, "50% O 2p"], [19.1, 54.7, 1, "36% C 2p, 27% C 2s"], [19.2, 47.7, 3, "38% C 2p, 27% C 2s"], [22.5, 38.7, 4, "44% C 2s, 30% C 2p"], [23.8, 41.3, 4, "48% C 2s, 22% C 2p"], [24.5, 45.7, 4, "54% C 2s, 22% C 2p"], [31.2, 71.0, 7, "58% O 2s"], [31.6, 68.4, 1, "55% O 2s, 21% C 2s"], [80.9, 137.5, 4, "100% Cu 3p", "DFT's"], [82.6, 138.4, 2, "100% Cu 3p", "DFT's"], [125.3, 72.2, 2, "99% Cu 3s", "DFT's"], [280.3, 435.4, 20, "99% C 1s", "DFT's"], [522.7, 793.8, 8, "100% O 1s", "DFT's"]], "BEB_cross_section_Å²": {"10 eV": 0.51, "12 eV": 1.62, "15 eV": 4.36, "20 eV": 11.2, "30 eV": 21.7, "50 eV": 31.3, "70 eV": 34.1, "100 eV": 34.2, "200 eV": 28.8, "500 eV": 17.9, "1000 eV": 11.1}, "its_peak": {"eV": 85, "Å²": 34.5}, "BEB_rate_coefficient_for_Maxwellian_electrons_m³_per_s": {"kT = 2 eV": 9.1e-16, "kT = 3 eV": 6.7e-15, "kT = 5 eV": 4.2e-14, "kT = 10 eV": 2.2e-13}, "agreement": "Its first level, at 8.34 eV, is 1% above ωB97M-V's vertical ionisation energy. Its peak is 17% above that on Hartree–Fock's levels, and its rate at kT = 3 eV is 36% above theirs."}, "in_ωB97M-V": {"dipole_moment_D": 0.0, "mean_polarisability_Å³": 25.3}, "atoms_in_ωB97X-D3(BJ)_Å": "Cu 0.000 0.000 0.000; C 3.249 0.787 2.580; C 2.496 0.222 1.399; O 1.264 0.532 1.350; C 3.171 -0.579 0.462; C 2.547 -1.144 -0.663; C 3.353 -1.993 -1.617; O 1.322 -1.004 -0.972; H 4.308 0.495 2.584; H 3.170 1.885 2.560; H 2.768 0.443 3.508; H 4.232 -0.773 0.617; H 4.404 -2.086 -1.314; H 3.296 -1.551 -2.623; H 2.896 -2.993 -1.675; C -3.354 1.990 1.619; C -2.548 1.141 0.665; O -1.322 1.002 0.974; C -3.171 0.578 -0.462; C -2.496 -0.221 -1.400; C -3.248 -0.783 -2.582; O -1.264 -0.530 -1.351; H -3.298 1.546 2.625; H -2.897 2.989 1.679; H -4.405 2.083 1.316; H -4.232 0.773 -0.617; H -4.307 -0.491 -2.587; H -3.169 -1.881 -2.565; H -2.766 -0.436 -3.509", "run_times": ["ωB97X-D3(BJ) relaxations of a neutral species, with its vibrations, and its single points in four functionals and with spin–orbit coupling, and its ions at that structure, its Hartree–Fock orbitals and its dipole in small fields, in PySCF (29 atoms): 6,412 s on 16 vCPUs (AMD EPYC).", "ωB97X-D3(BJ) single points of a neutral and its cation, with the neutral's Hartree–Fock orbitals and G0W0 levels, in PySCF (29 atoms): 1,257 s on 32 vCPUs (Intel Xeon)."]}